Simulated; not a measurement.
{"formula": "RbFeCl4", "space_group": "Pnma", "property": "band gap and magnetic moments under pressure", "method": {"name": "r²SCAN+U+rVV10 (U = 2.5 eV on Fe), from cells of slightly less and more volume with the shape and atoms relaxed, at 0 K", "program": "dft", "known_error": "In our tests of r²SCAN on nine mostly stiff crystals without moments, the gap's dE/d ln V was on average 1.0 eV from the measured one and its dE/dP 7 meV per GPa, though a soft crystal's error per GPa can be many times that, and those tests say nothing of a magnet's slopes."}, "notes": ["The remaining notes are on the crystal's structure and ground state.", "In our tests on five chlorides and bromides, the gap in r²SCAN with a U was up to 1.5 eV too narrow.", "r²SCAN+U+rVV10 can choose the wrong magnetic order, or give one to a crystal that really has none."], "caution": "Some of these results are doubtful; see the notes after them.", "values": {"gap_slope_with_pressure_meV_per_GPa": -70.6, "gap_slope_with_log_volume_eV": 0.97, "least_direct_gap_slope_with_log_volume_eV": 0.96, "log_moment_slope_with_log_volume": 0.04, "hydrostatic_bulk_modulus_GPa": 13.7}, "structure": {"cell": {"a": 10.958, "b": 7.025, "c": 9.267}, "sites": [["Rb", "4c", 0.1848, 0.25, 0.1882], ["Fe", "4c", 0.0682, 0.25, 0.6886], ["Cl", "4c", 0.2364, 0.25, 0.5585], ["Cl", "4c", 0.4005, 0.25, 0.9421], ["Cl", "8d", 0.0739, -0.0021, 0.8303]], "relaxed_in": "r²SCAN+U+rVV10 (U = 2.5 eV on Fe)", "starting_structure": "a measured one from the Crystallography Open Database"}, "ground_state": {"method": "r²SCAN+U+rVV10", "program": "dft", "energy_above_hull_meV_per_atom": 0, "band_gap_eV": 2.82, "magnetic_order": "antiferromagnetic"}, "notes_on_the_results": {"notes": ["With 2% less and more volume (steps of 0.02 in ln V), and the shape and atoms relaxed, in the same magnetic order, the pressure changes by +0.29 and −0.26 GPa, which is a bulk modulus of 13.7 GPa. Each 1% of volume changes a by 0.32%, b by 0.33% and c by 0.35%.", "The r²SCAN+U+rVV10 gap changes by −20 meV when squeezed and by +18 meV when stretched, so dE/d ln V is 0.97 eV and dE/dP is −70.6 meV per GPa.", "The gap stays direct, so the least direct gap has nearly the same slope.", "The integral of the spin density's size, which is 0.83 μB per atom, changes by −0.07% when squeezed and by +0.07% when stretched, so d ln m/d ln V is 0.04.", "A small strain leads to a lower energy, so the structure may be unstable, and these results are for it with its symmetry kept.", "A slope of under 1 eV in the volume is within the method's error, so even its sign is unsure.", "The remaining notes are on the crystal's structure and ground state.", "An atom of Fe has a shortest bond of 2.20 Å, against 2.04 in the starting structure."]}, "run_times": {"this_property": ["r²SCAN+U+rVV10 relaxation in a fixed cell, 8 runs (24 atoms, 60 k-points, spin-polarised): from 38 s (2 steps) to 96 s (5 steps) on 16 vCPUs (AMD EPYC), summing to 9.4 min.", "r²SCAN+U+rVV10 single point with band energies, 3 runs (24 atoms, 60 k-points, spin-polarised): from 42 s (bands at 19 k-points) to 61 s (bands at 33 k-points) on 16 vCPUs (AMD EPYC), summing to 2.5 min.", "Together these used 3.2 vCPU-hours."]}}